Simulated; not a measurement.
{"material": "amorphous SiO₂/largely crystalline HfO₂ with an oxide layer of 50% Ce and 50% Gd", "family": "dipole layers between amorphous silica and largely crystalline hafnia", "design": {"dopant": "Ce", "codopant": "Gd", "share": 50}, "added_cations_1e14_per_cm2": {"Ce": 3.63, "Gd": 3.63}, "method": "Learned potentials made this structure. NEP89 quenched the two films, and PET-MAD relaxed them, and then, with every mass set to 25 u, melted the middle of the stack at 5000 K, held it at 3200 K for 4.5 ps, cooled it to 1400 K in 9 ps and then to 100 K, and relaxed it. r²SCAN in VASP at 420 eV (PAW, Γ point, dipole correction) then relaxed it for up to 12 steps, towards 0.12 eV/Å. Atoms tagged 0 stayed where the potentials put them, and those tagged 2 moved as one body. A threshold shift is the vacuum step of a blank, which is the same stack with a layer of HfO₂, less this stack's. The learned potential is poor for open 4f shells, so it melted Y in place of Gd, and only the DFT relaxation tells the two apart. There Gd is trivalent, with its 4f electrons held in the core, so their levels are left out of the gap. Our DFT code has no PAW file of Eu, Gd or Yb with 4f in the core, so VASP calculated these cells. The undoped ones are our DFT code's.", "check_against_measurements": "This method missed its check: for six elements, differences between mean shifts were 0.32 V off, where 0.25 was allowed and predicting no change gives 0.44. That supports a large change's direction, and not its size. The other quantities are unchecked. No measured shift was compared for Ce. Measured with Gd alone, in other stacks: about −0.35 V from a cap of unknown dose, though +0.11 V without the gate's silicon overlayer (Caraveo-Frescas et al., Applied Physics Letters, 2012).", "limits": "There is no silicon channel, gate metal or fixed charge, and the layer was put at the interface by hand. The potentials have no explicit long-range electrostatics. PET-MAD's energies favour large dipoles more than r²SCAN's do, so it probably exaggerates differences between layers. The slab's free faces can set its gap. The melt's height is fixed by an assumed volume for each oxide, which the added thickness mostly repeats.", "note": "This is one small glass. Its step scatters from glass to glass by 0.6 to 1.2 V, depending on the layer, so only the mean of many is a prediction. A state's shares are of its weight inside VASP's PAW spheres, and another division would give other shares.", "zero_of_the_shifts": "The blank only adds HfO₂ to HfO₂, which should shift nothing, yet its vacuum step lies 0.26 ± 0.05 V from that of the stack with no layer, for an unknown cause. So the zero of these shifts is unsure by about that much, and those from the blank were mostly more negative than the measured ones.", "threshold_shift_of_all_cells_V": {"mean": -0.372, "standard_error": 0.061, "cells": 125, "mean_from_the_stack_with_no_layer": -0.116}, "r2SCAN": {"vacuum_step_hafnia_less_silica_eV": -1.02, "slab_gap_eV": 1.358, "highest_filled_state_shares": {"Si": 0.0, "O": 0.95, "Hf": 0.02, "Ce": 0.0, "Gd": 0.03}, "lowest_empty_state_shares": {"Si": 0.0, "O": 0.02, "Hf": 0.0, "Ce": 0.98, "Gd": 0.0}, "threshold_shift_V": -0.812, "largest_force_left_eV_per_angstrom": 0.099, "dopants": {"Ce": {"effective_coordination_number": 4.52, "oxygen_bond_angstrom": 2.215, "share_of_its_oxygens_on_Si": 0.59, "share_of_its_oxygens_on_Hf": 0.35}, "Gd": {"effective_coordination_number": 4.87, "oxygen_bond_angstrom": 2.256, "share_of_its_oxygens_on_Si": 0.6, "share_of_its_oxygens_on_Hf": 0.33}}, "Si_O_Si_bridges": 40, "oxygens_on_one_Si": 16, "O_O_bonds": 0}, "structure_from_the_learned_potentials": {"cell_angstrom": [10.5, 10.5, 30.0], "elements": "Si O O O O Si O Si O O O O O O O O Si O O O O Si Si O Si Si Si Si O O O O O O O O O Si O O O Si Si O O O Si O Si Si Si Si O O Si O O O O O O O Si Si O O Si Si O Si O O Hf O O O Hf O O Hf O Hf Hf Hf O O O Hf Hf Hf O O O O O O O O O O O Hf O Hf Hf O O O Hf Hf O Hf O Hf O O O O O Hf Hf O O O O O Hf O O O O Hf Hf O Hf O O O O O O O Hf Hf O Ce O Gd O Gd O O O Gd O O O Ce O Ce O Gd O Ce O O", "tags": "1111100110011010000000000111011101111111110010011001101101101011000000012121111111212112121212121221222211211111112122222122211122122111222212221111111111111111111111", "positions_angstrom": [[2.636, 2.165, 13.76], [6.071, 3.537, 11.468], [1.187, 2.828, 13.85], [2.654, 6.478, 12.216], [4.164, 0.039, 10.791], [8.188, 0.898, 7.141], [1.486, 5.811, 5.492], [2.689, 0.126, 11.579], [0.215, 7.513, 11.693], [5.612, 6.841, 7.489], [10.018, 4.666, 8.752], [8.587, 3.696, 10.533], [8.143, 6.666, 14.606], [2.063, 1.444, 8.112], [9.076, 9.233, 10.446], [3.98, 1.221, 6.164], [5.26, 0.381, 6.734], [0.76, 6.857, 7.808], [5.217, 0.581, 8.335], [10.128, 4.132, 6.245], [8.543, 2.496, 7.468], [6.962, 6.324, 8.287], [1.515, 7.2, 6.402], [6.756, 0.891, 6.329], [4.861, 9.972, 9.443], [1.193, 6.201, 11.667], [9.045, 2.122, 10.56], [5.078, 3.147, 14.884], [9.312, 0.175, 6.167], [5.873, 1.916, 14.214], [7.66, 5.439, 12.246], [0.679, 7.3, 15.679], [3.102, 7.544, 6.615], [5.534, 9.245, 16.088], [5.76, 4.604, 14.901], [2.899, 1.61, 12.241], [6.298, 9.447, 10.07], [9.126, 0.652, 13.139], [1.626, 0.042, 10.364], [10.234, 1.653, 9.509], [6.7, 5.5, 9.702], [0.611, 4.343, 14.032], [1.259, 4.335, 6.206], [4.125, 8.691, 8.75], [1.414, 5.719, 10.126], [7.865, 5.227, 7.422], [2.407, 1.551, 6.482], [8.131, 7.974, 12.375], [7.401, 6.778, 13.172], [0.943, 5.465, 8.629], [9.067, 4.085, 7.501], [7.798, 9.171, 9.449], [3.748, 3.387, 13.906], [0.387, 9.993, 8.031], [9.517, 8.569, 11.862], [7.884, 2.698, 16.991], [1.448, 0.438, 5.786], [7.575, 1.435, 10.455], [0.458, 5.048, 12.572], [7.754, 7.709, 8.72], [9.64, 1.725, 12.019], [8.077, 10.421, 8.486], [7.251, 4.556, 10.952], [2.006, 6.411, 15.72], [0.643, 8.482, 5.849], [5.111, 9.277, 6.41], [0.287, 9.986, 6.408], [4.492, 8.036, 7.293], [2.027, 2.975, 5.748], [0.948, 0.635, 9.033], [1.867, 4.512, 7.709], [8.829, 4.424, 18.913], [8.504, 9.645, 22.969], [1.186, 7.875, 18.831], [4.623, 9.638, 24.455], [3.522, 2.555, 20.863], [10.181, 0.894, 20.382], [7.571, 0.257, 12.835], [8.804, 0.944, 18.904], [2.281, 6.05, 19.177], [2.712, 6.116, 17.132], [5.001, 7.905, 20.424], [0.669, 0.884, 24.066], [2.258, 9.632, 19.019], [7.389, 0.896, 22.686], [6.29, 7.926, 18.706], [8.104, 9.693, 17.022], [5.921, 0.891, 24.08], [7.561, 6.113, 19.11], [3.261, 6.129, 22.975], [3.506, 9.659, 20.716], [1.814, 9.631, 24.494], [6.065, 6.173, 20.591], [4.624, 6.133, 24.457], [3.712, 7.814, 18.872], [1.816, 6.129, 24.494], [0.798, 6.123, 20.611], [7.069, 6.145, 24.508], [1.819, 2.63, 24.493], [3.534, 6.146, 20.834], [4.674, 4.389, 22.492], [0.672, 7.882, 24.07], [4.67, 0.886, 22.494], [0.671, 4.382, 24.069], [2.252, 2.664, 19.277], [3.602, 0.994, 18.761], [4.626, 2.641, 24.449], [9.278, 1.26, 14.575], [7.545, 2.751, 18.994], [10.225, 7.891, 20.356], [8.794, 6.173, 20.826], [4.958, 0.87, 20.336], [10.007, 9.738, 12.931], [10.169, 4.384, 20.387], [9.916, 0.896, 22.482], [6.045, 2.583, 20.483], [9.921, 7.89, 22.487], [4.674, 7.881, 22.497], [9.874, 9.645, 24.44], [5.92, 4.391, 24.082], [8.507, 6.145, 22.975], [1.072, 0.951, 18.708], [7.392, 7.893, 22.689], [7.069, 2.643, 24.502], [7.066, 9.643, 24.499], [8.781, 9.626, 20.772], [4.978, 4.383, 20.365], [6.209, 0.776, 18.574], [2.143, 0.882, 22.678], [9.875, 6.14, 24.448], [8.777, 2.664, 20.802], [8.505, 2.646, 22.971], [3.26, 9.632, 22.976], [6.323, 4.441, 18.794], [7.577, 9.64, 19.018], [0.805, 9.675, 20.532], [9.918, 4.393, 22.486], [2.147, 7.88, 22.685], [7.391, 4.398, 22.691], [2.143, 4.381, 22.68], [0.822, 2.612, 20.693], [9.877, 2.641, 24.442], [5.922, 7.889, 24.084], [3.259, 2.633, 22.971], [1.088, 4.322, 18.839], [4.711, 7.636, 16.876], [3.022, 9.508, 16.978], [7.88, 4.578, 15.735], [6.084, 9.658, 20.571], [9.295, 0.971, 16.643], [3.56, 4.305, 18.983], [2.439, 9.583, 12.748], [9.855, 4.351, 14.983], [9.064, 7.847, 16.35], [1.9, 5.109, 14.772], [2.868, 0.996, 14.865], [4.602, 2.697, 16.371], [4.66, 0.633, 16.692], [0.188, 9.818, 15.998], [1.726, 9.405, 14.844], [5.823, 7.031, 13.278], [4.15, 5.812, 13.492], [8.915, 7.87, 18.802], [6.118, 1.431, 11.981], [3.235, 7.308, 15.015], [7.705, 6.239, 17.092]]}, "structure_after_r2SCAN": {"cell_angstrom": [10.5, 10.5, 30.0], "elements": "Si O O O O Si O Si O O O O O O O O Si O O O O Si Si O Si Si Si Si O O O O O O O O O Si O O O Si Si O O O Si O Si Si Si Si O O Si O O O O O O O Si Si O O Si Si O Si O O Hf O O O Hf O O Hf O Hf Hf Hf O O O Hf Hf Hf O O O O O O O O O O O Hf O Hf Hf O O O Hf Hf O Hf O Hf O O O O O Hf Hf O O O O O Hf O O O O Hf Hf O Hf O O O O O O O Hf Hf O Ce O Gd O Gd O O O Gd O O O Ce O Ce O Gd O Ce O O", "tags": "1111100110011010000000000111011101111111110010011001101101101011000000012121111111212112121212121221222211211111112122222122211122122111222212221111111111111111111111", "positions_angstrom": [[2.668, 2.219, 13.69], [6.091, 3.518, 11.492], [1.238, 2.909, 13.773], [2.701, 6.574, 12.145], [4.171, 0.06, 10.776], [8.188, 0.898, 7.141], [1.486, 5.811, 5.492], [2.703, 0.141, 11.55], [0.272, 7.574, 11.594], [5.612, 6.841, 7.489], [10.018, 4.666, 8.752], [8.58, 3.674, 10.531], [8.215, 6.737, 14.551], [2.063, 1.444, 8.112], [9.1, 9.289, 10.414], [3.98, 1.221, 6.164], [5.26, 0.381, 6.734], [0.76, 6.857, 7.808], [5.217, 0.581, 8.335], [10.128, 4.132, 6.245], [8.543, 2.496, 7.468], [6.962, 6.324, 8.287], [1.515, 7.2, 6.402], [6.756, 0.891, 6.329], [4.861, 9.972, 9.443], [1.238, 6.265, 11.623], [9.061, 2.109, 10.571], [5.079, 3.206, 14.87], [9.312, 0.175, 6.167], [5.82, 1.87, 14.336], [7.656, 5.436, 12.245], [0.77, 7.352, 15.553], [3.102, 7.544, 6.615], [5.613, 9.342, 16.009], [5.834, 4.62, 14.817], [2.89, 1.636, 12.182], [6.298, 9.44, 10.07], [9.211, 0.672, 13.171], [1.625, 0.028, 10.359], [10.232, 1.649, 9.501], [6.705, 5.486, 9.699], [0.679, 4.419, 14.005], [1.259, 4.335, 6.206], [4.125, 8.691, 8.75], [1.443, 5.695, 10.116], [7.865, 5.227, 7.422], [2.407, 1.551, 6.482], [8.182, 7.961, 12.267], [7.454, 6.816, 13.131], [0.943, 5.465, 8.629], [9.067, 4.085, 7.501], [7.802, 9.174, 9.447], [3.814, 3.411, 13.804], [0.387, 9.993, 8.031], [9.564, 8.602, 11.806], [7.932, 2.728, 16.965], [1.448, 0.438, 5.786], [7.588, 1.403, 10.515], [0.494, 5.152, 12.567], [7.754, 7.709, 8.72], [9.682, 1.727, 12.019], [8.077, 10.421, 8.486], [7.255, 4.546, 10.951], [2.098, 6.472, 15.644], [0.643, 8.482, 5.849], [5.111, 9.277, 6.41], [0.287, 9.986, 6.408], [4.492, 8.036, 7.293], [2.027, 2.975, 5.748], [0.948, 0.635, 9.033], [1.867, 4.512, 7.709], [8.89, 4.533, 18.815], [8.586, 9.741, 22.868], [1.243, 7.976, 18.752], [4.705, 9.734, 24.354], [3.584, 2.647, 20.764], [10.235, 1.0, 20.31], [7.626, 0.335, 12.956], [8.782, 1.048, 18.916], [2.331, 6.146, 19.116], [2.757, 6.212, 17.081], [5.058, 8.005, 20.345], [0.751, 0.98, 23.965], [2.307, 9.731, 18.93], [7.471, 0.992, 22.585], [6.333, 8.031, 18.627], [8.223, 9.83, 17.005], [6.002, 0.987, 23.979], [7.615, 6.218, 19.054], [3.343, 6.225, 22.874], [3.562, 9.748, 20.611], [1.896, 9.727, 24.393], [6.122, 6.279, 20.502], [4.705, 6.229, 24.356], [3.761, 7.898, 18.795], [1.897, 6.224, 24.393], [0.859, 6.226, 20.522], [7.15, 6.241, 24.407], [1.9, 2.726, 24.392], [3.604, 6.247, 20.745], [4.755, 4.485, 22.391], [0.753, 7.978, 23.97], [4.751, 0.982, 22.393], [0.752, 4.477, 23.969], [2.309, 2.766, 19.188], [3.61, 1.081, 18.677], [4.708, 2.737, 24.348], [9.49, 1.274, 14.592], [7.614, 2.878, 18.947], [10.29, 7.994, 20.275], [8.865, 6.262, 20.738], [4.986, 0.951, 20.243], [10.034, 9.738, 12.912], [10.234, 4.489, 20.302], [9.998, 0.992, 22.381], [6.09, 2.655, 20.352], [10.002, 7.986, 22.386], [4.755, 7.977, 22.396], [9.955, 9.741, 24.339], [6.002, 4.487, 23.981], [8.588, 6.241, 22.874], [1.054, 1.069, 18.565], [7.473, 7.989, 22.588], [7.151, 2.738, 24.401], [7.148, 9.738, 24.398], [8.861, 9.707, 20.692], [5.033, 4.48, 20.279], [6.188, 0.785, 18.461], [2.224, 0.977, 22.577], [9.956, 6.235, 24.347], [8.85, 2.798, 20.721], [8.586, 2.742, 22.87], [3.341, 9.728, 22.876], [6.382, 4.549, 18.724], [7.632, 9.731, 18.961], [0.869, 9.797, 20.406], [10.0, 4.489, 22.385], [2.229, 7.976, 22.584], [7.473, 4.494, 22.59], [2.225, 4.477, 22.579], [0.884, 2.703, 20.589], [9.959, 2.737, 24.341], [6.004, 7.984, 23.983], [3.341, 2.729, 22.871], [1.142, 4.424, 18.765], [4.779, 7.73, 16.831], [3.161, 9.575, 16.899], [7.944, 4.64, 15.735], [6.14, 9.757, 20.501], [9.539, 1.084, 16.709], [3.605, 4.407, 18.92], [2.504, 9.607, 12.735], [9.948, 4.414, 14.987], [9.143, 7.955, 16.291], [2.004, 5.149, 14.723], [2.893, 1.066, 14.809], [4.529, 2.853, 16.36], [4.806, 0.765, 16.614], [0.325, 9.823, 16.055], [1.858, 9.461, 14.851], [5.885, 7.122, 13.248], [4.226, 5.849, 13.374], [8.954, 7.958, 18.747], [6.133, 1.405, 12.031], [3.34, 7.355, 14.953], [7.716, 6.358, 17.043]]}, "run_times": ["melt and quench of 2 cells with the learned potential PET-MAD, 64 runs (166 atoms): 2,301 to 6,951 s each on 4 vCPUs (AMD EPYC, Intel Xeon).", "r²SCAN relaxation in VASP, 128 runs (166 atoms): 1,410 to 22,341 s each on 16 vCPUs (AMD EPYC, Intel Xeon).", "HSE06 single point in VASP, 4 runs (166 atoms): 1,555 to 2,785 s each on 16 vCPUs (AMD EPYC, Intel Xeon)."]}